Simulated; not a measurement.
{"formula": "ZnAu2I4", "space_group": "I-42m", "property": "relaxed structure and formation energy", "method": {"name": "r²SCAN+rVV10", "program": "our DFT code"}, "notes": ["The values with spin–orbit coupling rest on a further run, with no atom moved. All the others leave it out. In our tests on six compounds, our DFT code and VASP differed by 0.01 eV per atom on average in the coupling's effect on the formation energy.", "The hull is built from a list of measured and predicted phases of these elements, in the same method. Most of those were relaxed by a learned potential and then loosely by DFT, which in a few left the potential's cell as it was.", "In our tests the cohesive energies of 22 transition metals missed by 0.4 eV per atom on average, and a compound carries its elements' errors in proportion.", "The formation energy is relative to hcp Zn, fcc Au and solid I₂.", "In our tests on compounds of Rh, Ir, Pd, Pt or Au with oxygen or a halogen, the gap in r²SCAN+rVV10 was typically 30 to 50% narrower than HSE06's, which may itself be too wide.", "With spin–orbit coupling a gap in r²SCAN+rVV10 is usually too narrow, so it needn't be nearer the real one than the gap without."], "structure": {"cell": {"a": 6.321, "c": 11.873}, "sites": [["Au", "4d", 0, 0.5, 0.25], ["Zn", "2a", 0, 0, 0], ["I", "8i", 0.2467, 0.2467, 0.3883]], "relaxed_in": "r²SCAN+rVV10", "before_relaxation": {"source": "a guess, made by putting other elements into a structure that a learned potential had relaxed, and scaling its cell", "space_group": "I-42m", "cell": {"a": 6.248, "c": 12.926}, "sites": [["Au", "4d", 0, 0.5, 0.25], ["Zn", "2a", 0, 0, 0], ["I", "8i", 0.2356, 0.2356, 0.3676]]}}, "values": {"formation_energy_eV_per_atom": -0.196, "energy_above_hull_meV_per_atom": 111, "cohesive_energy_eV_per_atom": 2.36, "band_gap_eV": 1.37, "gap_is_direct": true, "least_direct_gap_eV": 1.37, "density_g_per_cm3": 6.77, "volume_Å3_per_atom": 33.88, "magnetic_order": "none", "formation_energy_with_spin_orbit_eV_per_atom": -0.166, "band_gap_with_spin_orbit_eV": 1.17, "least_direct_gap_with_spin_orbit_eV": 1.17, "dimensions_of_bonding": 3, "is_polar": false, "nearest_neighbours_Å": {"Zn–I": 2.62, "Au–I": 2.77}, "neighbours": {"Au": "4 I at 2.77 Å [AuI₄ tetrahedron]", "Zn": "4 I at 2.62 Å [ZnI₄ tetrahedron, angles 105 to 119°]", "I": "1 Zn at 2.62 Å and 2 Au at 2.77 Å"}, "lowest_mixture_of_other_formulas": [{"formula": "ZnI2", "space_group": "I4_1/acd", "share_of_atoms": 0.429, "formation_energy_eV_per_atom": -0.673, "structure_is_from": "the Materials Project"}, {"formula": "AuI3", "space_group": "P2_1/c", "share_of_atoms": 0.381, "formation_energy_eV_per_atom": -0.049, "structure_is_by_analogy": true}, {"formula": "Au", "share_of_atoms": 0.191}], "energy_above_that_mixture_meV_per_atom": 111}, "notes_on_the_results": {"notes": ["DFT reaches this structure both by itself and after a learned potential has taken the relaxation's first steps. No distortion of lower symmetry was looked for, except any that an order of spins or orbitals brings, so the crystal may be unstable against one.", "Through its 4 I, Au shares corners with 4 Au (Au–I–Au 107°) and 4 Zn. Through its 4 I, Zn shares corners with 8 Au.", "Another structure of this formula, one built by analogy with a form of Ag₂ZnI₄, in space group Pmn2_1, lies 22 meV per atom below the crystal. That structure has a formation energy of −0.217 eV per atom and 34.3 Å³ per atom, and is listed with 14 atoms in its primitive cell. On its own mesh of k-points, that structure's gap is 2.1 eV in r²SCAN+rVV10.", "No moments survive from a start with parallel spins.", "The band gap is direct, at Γ."], "on_the_method": {"known_error": "On compounds with a large volume per atom in our tests, it missed measured formation enthalpies by 0.06 eV per atom and volumes by 1.7% on average. Its competing phases and elements may have used any of our builds. Put on one zero, their energies agreed within 0.13 meV per atom in nine of ten, but about one magnetic run in fifty ended in another state."}}, "run_times": {"relaxation_and_ground_state": ["The learned potential PET-MAD, first guess at the structure, which DFT may not use (7 atoms): 20 s on 4 vCPUs (Intel Xeon).", "Our DFT code, r²SCAN+rVV10 single point, 4 runs (7 atoms): from 8 s (32 k-points) to 17 s (200 k-points) on 4 vCPUs (Intel Xeon), summing to 57 s.", "Our DFT code, r²SCAN+rVV10 relaxation, 3 runs (7 atoms, 36 k-points): from 10 s (2 steps) to 24 s (7 steps) on 4 vCPUs (Intel Xeon), summing to 56 s.", "Our DFT code, r²SCAN+rVV10 single point with band energies, 2 runs (7 atoms, 36 k-points): 9 s (bands at 3 k-points) and 22 s (bands at 49 k-points) on 4 vCPUs (Intel Xeon).", "Our DFT code, r²SCAN+rVV10+SOC single point with band energies (7 atoms, 32 k-points, bands at 7 k-points): 26 s on 4 vCPUs (Intel Xeon).", "Our DFT code, r²SCAN+rVV10+SOC single point with band energies (7 atoms, 32 k-points, with a search for the band edges over many further k-points): 12 s on 16 vCPUs (Intel Xeon).", "Together these used 16 vCPU-minutes."]}}